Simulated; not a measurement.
{"material": "amorphous ZrO₂ on Si", "family": "amorphous oxides melted in DFT on cubic channels", "design": {"channel": "Si", "host": "Zr", "guest": null, "share": 0.5, "nitrogen": 0}, "what": "one periodic stack of amorphous ZrO₂ and Si(001), with two interfaces", "formula": "Zr37O90Si88", "method": "A stack is periodic, with two abrupt interfaces on Si(001), and has no native oxide, interlayer, hydrogen or fixed charge. The insulator has just enough extra anions to take the electrons of the faces' cut bonds. The insulator was first melted and quenched between the faces by the learned potential PET-MAD. It was melted again by Langevin dynamics in r²SCAN (420 eV, Γ point, steps of 3 fs, every mass set to 25 u), for 3.6 ps at 4500 K, and cooled over 8.1 ps. The channel was held as the potential had left it, and its outer three planes were freed below 1100 K. Then r²SCAN relaxed it for up to about eight steps at one k-point, with the channel's inner planes held, and lined up the two sides by the potentials at their atoms. The insulator's edges are medians over 6 cells of the glass alone, which PET-MAD quenched and r²SCAN relaxed. They are from PBE0 with 1/ε∞ of exact exchange, in one snapshot of PET-MAD's zero-point and 300 K vibrations. The channel's edges are HSE06's at r²SCAN's lattice, with the valence edge raised as spin–orbit coupling raises r²SCAN's. The code is our DFT code, but for the channel's lattice and spin–orbit shift and the glass's ε∞, which are VASP's.", "check_against_measurements": {"summary": "This method failed its check, on eight pairs whose measured values were already known, all by internal photoemission in one group. The insulator's conduction edge over the channel's valence edge was 0.46 eV off about its mean miss (root mean square), where 0.35 was asked. The same stacks gave about 0.6 without the DFT melt, and one value for every pair would give 0.22. The edge lay 0.4 eV too low on silicon, on average, with ZrO₂'s 0.9 eV too low, and 0.4 eV too high on Ge and GaAs. Barriers for holes weren't scored. The channel's gap, which the barrier for electrons subtracts, is unchecked, as are the density, the permittivity and the bonds.", "properties": {}}, "caveats": ["The channel's faces keep much of the shape that the potential gave them. In trials, about three quarters of silicon's bonds to the insulator outlasted the DFT melt, and a third of Ge's and GaAs's. A silica-rich glass may melt only in part, as half or more of a silica layer's bonds outlasted it too.", "A stack has a gap if r²SCAN gives it over 0.3 eV at its one k-point. The others are averaged in, and the mean is unsound if they are the majority.", "By our own rule, a cell is partly crystallised if its cations' strongest Bragg peak is over half a perfect crystal's. Glassy ones have 0.15 to 0.4 of it, and some lie between.", "The hybrid's gaps of these glasses can miss those of real films by about 2 eV either way. Silica's is 9.9 eV against a measured 8.9 (Afanas'ev and Stesmans, 2000)."], "against_photoemission": "In this design's mean, the insulator's conduction edge over the channel's valence edge is 0.56 eV below the median of 3 series of measurements (whose values span 1.0 eV), and the barrier for holes is 0.21 eV above the median of 3 series of measurements (whose values span 0.6 eV). Without the DFT melt, the insulator's conduction edge over the channel's valence edge is 0.84 eV below the median of 3 series of measurements (whose values span 1.0 eV), and the barrier for holes is 0.49 eV above the median of 3 series of measurements (whose values span 0.6 eV).", "this_stack": {"electron_barrier_ev": 1.307, "hole_barrier_ev": 3.024, "r2scan_gap_at_one_k_point_ev": 1.324}, "mean_of_all_stacks": {"electron_barrier_ev": 1.119, "hole_barrier_ev": 3.212, "percent_with_a_gap": 100.0}, "partly_crystallised": false, "strongest_bragg_peak_of_the_cations": 0.317, "mean_atom_of_the_channel_faces": {"bonds_to_insulator_anions": 2.0, "bonds_to_insulator_cations": 0.0, "bonds_along_the_face": 0.0, "share_with_under_four_bonds": 0.0}, "largest_force_left_ev_angstrom": 0.045, "without_the_dft_melt": {"electron_barrier_ev": null, "hole_barrier_ev": null, "why_null": "On silicon, melts by this potential put the conduction edges of Al₂O₃, AlN and ZrO₂ 0.9 to 1.7 eV below those from internal photoemission, so such melts' barriers are left null where the cations are mostly Al or mostly Zr."}, "share_of_face_bonds_that_outlasted_the_dft_melt": 0.81, "share_of_insulator_bonds_that_outlasted_it": 0.17, "oxygen_oxygen_bonds": 0, "structure_from_learned_potential": {"lattice_angstrom": [[10.88, 0.0, 0.0], [0.0, 10.88, 0.0], [0.0, 0.0, 30.652]], "sites_fractional": [["Si", 0.0192, 0.0249, 0.4411], ["Si", 0.2254, 0.2341, 0.4442], ["Si", 0.9922, 0.4698, 0.4457], ["Si", 0.2671, 0.7768, 0.4427], ["Si", 0.4775, 0.9798, 0.4456], ["Si", 0.774, 0.2681, 0.4447], ["Si", 0.509, 0.5209, 0.4419], ["Si", 0.7231, 0.724, 0.4491], ["Si", 0.1267, 0.3737, 0.3967], ["Si", 0.3742, 0.1259, 0.4021], ["Si", 0.1281, 0.8828, 0.3982], ["Si", 0.371, 0.6303, 0.3985], ["Si", 0.6263, 0.3762, 0.4017], ["Si", 0.8724, 0.1259, 0.3983], ["Si", 0.626, 0.8737, 0.4027], ["Si", 0.8782, 0.6239, 0.4059], ["Si", 0.999, 0.2489, 0.3538], ["Si", 0.2532, 0.0043, 0.3543], ["Si", 0.999, 0.7496, 0.3577], ["Si", 0.2508, 0.5018, 0.3546], ["Si", 0.501, 0.2506, 0.3571], ["Si", 0.7477, 0.9977, 0.3561], ["Si", 0.5014, 0.7527, 0.3553], ["Si", 0.7532, 0.5024, 0.3571], ["Si", 0.125, 0.125, 0.3106], ["Si", 0.375, 0.375, 0.3106], ["Si", 0.125, 0.625, 0.3106], ["Si", 0.375, 0.875, 0.3106], ["Si", 0.625, 0.125, 0.3106], ["Si", 0.875, 0.375, 0.3106], ["Si", 0.625, 0.625, 0.3106], ["Si", 0.875, 0.875, 0.3106], ["Si", 0.0, 0.0, 0.2662], ["Si", 0.25, 0.25, 0.2662], ["Si", 0.0, 0.5, 0.2662], ["Si", 0.25, 0.75, 0.2662], ["Si", 0.5, 0.0, 0.2662], ["Si", 0.75, 0.25, 0.2662], ["Si", 0.5, 0.5, 0.2662], ["Si", 0.75, 0.75, 0.2662], ["Si", 0.125, 0.375, 0.2218], ["Si", 0.375, 0.125, 0.2218], ["Si", 0.125, 0.875, 0.2218], ["Si", 0.375, 0.625, 0.2218], ["Si", 0.625, 0.375, 0.2218], ["Si", 0.875, 0.125, 0.2218], ["Si", 0.625, 0.875, 0.2218], ["Si", 0.875, 0.625, 0.2218], ["Si", 0.0, 0.25, 0.1775], ["Si", 0.25, 0.0, 0.1775], ["Si", 0.0, 0.75, 0.1775], ["Si", 0.25, 0.5, 0.1775], ["Si", 0.5, 0.25, 0.1775], ["Si", 0.75, 0.0, 0.1775], ["Si", 0.5, 0.75, 0.1775], ["Si", 0.75, 0.5, 0.1775], ["Si", 0.125, 0.125, 0.1331], ["Si", 0.375, 0.375, 0.1331], ["Si", 0.125, 0.625, 0.1331], ["Si", 0.375, 0.875, 0.1331], ["Si", 0.625, 0.125, 0.1331], ["Si", 0.875, 0.375, 0.1331], ["Si", 0.625, 0.625, 0.1331], ["Si", 0.875, 0.875, 0.1331], ["Si", 0.9967, 0.0025, 0.0881], ["Si", 0.252, 0.2527, 0.0903], ["Si", 0.9951, 0.5032, 0.0884], ["Si", 0.2524, 0.7548, 0.0893], ["Si", 0.5006, 0.9976, 0.0878], ["Si", 0.744, 0.2596, 0.0868], ["Si", 0.5, 0.5016, 0.085], ["Si", 0.7491, 0.7545, 0.087], ["Si", 0.1296, 0.3806, 0.0474], ["Si", 0.3782, 0.1309, 0.0463], ["Si", 0.1299, 0.8799, 0.0452], ["Si", 0.3824, 0.6441, 0.0426], ["Si", 0.6221, 0.3783, 0.0354], ["Si", 0.8758, 0.1378, 0.0449], ["Si", 0.6286, 0.8816, 0.0401], ["Si", 0.8771, 0.6334, 0.042], ["Si", 0.0284, 0.2388, 0.0022], ["Si", 0.2341, 0.0292, 0.0031], ["Si", 0.0301, 0.7388, 0.9995], ["Si", 0.2324, 0.5321, 0.007], ["Si", 0.5104, 0.2199, 0.9931], ["Si", 0.7364, 0.034, 0.9996], ["Si", 0.5278, 0.7419, 0.9905], ["Si", 0.7369, 0.5326, 0.9945], ["Zr", 0.8384, 0.2334, 0.8437], ["O", 0.9901, 0.7917, 0.5604], ["O", 0.8236, 0.7142, 0.688], ["O", 0.1238, 0.0358, 0.8998], ["O", 0.9793, 0.8754, 0.8597], ["O", 0.3805, 0.3989, 0.6084], ["O", 0.5129, 0.2958, 0.5475], ["Zr", 0.1295, 0.978, 0.8366], ["O", 0.9808, 0.9183, 0.7667], ["Zr", 0.4275, 0.6086, 0.7044], ["Zr", 0.2119, 0.489, 0.6228], ["O", 0.4993, 0.0311, 0.7333], ["O", 0.2325, 0.8331, 0.7232], ["O", 0.9393, 0.269, 0.6502], ["O", 0.0501, 0.1252, 0.8071], ["O", 0.6949, 0.8361, 0.8522], ["O", 0.7601, 0.6795, 0.6016], ["Zr", 0.6275, 0.7244, 0.7803], ["Zr", 0.5246, 0.2943, 0.6153], ["O", 0.7758, 0.1046, 0.7977], ["Zr", 0.2109, 0.4381, 0.7401], ["O", 0.5675, 0.8668, 0.6089], ["Zr", 0.3297, 0.1173, 0.9079], ["Zr", 0.944, 0.3899, 0.7054], ["Zr", 0.3565, 0.4035, 0.5365], ["O", 0.6166, 0.6188, 0.4541], ["O", 0.5906, 0.2496, 0.7477], ["O", 0.8893, 0.5145, 0.6462], ["O", 0.749, 0.1924, 0.6035], ["O", 0.7108, 0.8973, 0.7652], ["O", 0.1085, 0.1416, 0.4587], ["Zr", 0.175, 0.2696, 0.8266], ["O", 0.1138, 0.5084, 0.9002], ["O", 0.5035, 0.7849, 0.9399], ["O", 0.5213, 0.106, 0.594], ["Zr", 0.9577, 0.7369, 0.7389], ["O", 0.8547, 0.5372, 0.8618], ["Zr", 0.9242, 0.9703, 0.5471], ["O", 0.6569, 0.426, 0.622], ["O", 0.9011, 0.9375, 0.6167], ["O", 0.5027, 0.4683, 0.896], ["O", 0.2375, 0.8152, 0.5932], ["O", 0.0013, 0.1344, 0.5509], ["O", 0.8545, 0.0642, 0.8726], ["O", 0.4664, 0.0121, 0.8835], ["O", 0.6738, 0.3277, 0.8274], ["O", 0.5223, 0.038, 0.4921], ["Zr", 0.9348, 0.711, 0.6234], ["Zr", 0.8316, 0.363, 0.6072], ["Zr", 0.6761, 0.4161, 0.7673], ["O", 0.6253, 0.1252, 0.9833], ["O", 0.1765, 0.3642, 0.5696], ["O", 0.3054, 0.4722, 0.9663], ["Zr", 0.6711, 0.7861, 0.5584], ["O", 0.9908, 0.3042, 0.9569], ["Zr", 0.4185, 0.7381, 0.6068], ["O", 0.4864, 0.772, 0.7329], ["O", 0.0677, 0.4792, 0.4912], ["O", 0.3017, 0.6361, 0.654], ["O", 0.3008, 0.3027, 0.7764], ["O", 0.7567, 0.4144, 0.7038], ["O", 0.627, 0.5569, 0.8142], ["O", 0.8921, 0.3572, 0.4577], ["O", 0.5123, 0.708, 0.5519], ["Zr", 0.4093, 0.208, 0.7317], ["O", 0.2004, 0.732, 0.4871], ["O", 0.8135, 0.9885, 0.9576], ["Zr", 0.67, 0.4607, 0.8754], ["O", 0.2988, 0.6048, 0.7563], ["O", 0.3201, 0.6357, 0.8678], ["O", 0.0748, 0.2819, 0.74], ["O", 0.9978, 0.336, 0.8503], ["Zr", 0.0551, 0.305, 0.5273], ["O", 0.6926, 0.0354, 0.6741], ["Zr", 0.5241, 0.8477, 0.8784], ["O", 0.2992, 0.5814, 0.5631], ["Zr", 0.6223, 0.1259, 0.5353], ["O", 0.0478, 0.7597, 0.6737], ["O", 0.9991, 0.8088, 0.954], ["O", 0.3034, 0.9982, 0.9576], ["O", 0.4377, 0.475, 0.4851], ["O", 0.4789, 0.8073, 0.8137], ["O", 0.0155, 0.5443, 0.7368], ["Zr", 0.5198, 0.0077, 0.6489], ["O", 0.5358, 0.6399, 0.6499], ["O", 0.3755, 0.8741, 0.4571], ["O", 0.1338, 0.4275, 0.6771], ["O", 0.6255, 0.6295, 0.985], ["O", 0.7983, 0.5104, 0.9467], ["O", 0.3743, 0.8972, 0.6554], ["Zr", 0.1874, 0.8777, 0.663], ["O", 0.2653, 0.0752, 0.7424], ["Zr", 0.9536, 0.4361, 0.9134], ["Zr", 0.7095, 0.5766, 0.6675], ["O", 0.8229, 0.6754, 0.7777], ["O", 0.608, 0.5737, 0.7301], ["O", 0.2706, 0.1047, 0.8399], ["O", 0.8742, 0.1218, 0.7167], ["O", 0.1195, 0.1228, 0.9881], ["O", 0.7357, 0.9759, 0.5463], ["O", 0.0817, 0.0282, 0.675], ["O", 0.247, 0.8548, 0.8105], ["Zr", 0.367, 0.9031, 0.7585], ["O", 0.9084, 0.3842, 0.5517], ["O", 0.724, 0.212, 0.4906], ["O", 0.3823, 0.4188, 0.709], ["O", 0.8612, 0.3875, 0.777], ["O", 0.1555, 0.4686, 0.8071], ["O", 0.0744, 0.5987, 0.5986], ["Zr", 0.1564, 0.7033, 0.549], ["O", 0.9636, 0.9571, 0.4835], ["O", 0.4509, 0.1909, 0.6673], ["O", 0.7511, 0.765, 0.4987], ["O", 0.2537, 0.2905, 0.4934], ["O", 0.1244, 0.6249, 0.9883], ["O", 0.2669, 0.3019, 0.8825], ["Zr", 0.9608, 0.9602, 0.92], ["Zr", 0.2314, 0.6639, 0.8142], ["Zr", 0.6901, 0.072, 0.7412], ["O", 0.7883, 0.32, 0.8972], ["Zr", 0.0573, 0.0905, 0.7373], ["O", 0.0527, 0.6886, 0.8017], ["Zr", 0.9636, 0.5214, 0.8104], ["Zr", 0.8616, 0.0913, 0.6489], ["O", 0.4323, 0.2277, 0.9476], ["Zr", 0.3104, 0.4771, 0.9033], ["Zr", 0.8289, 0.9335, 0.822]]}, "structure_after_r2scan_melt": {"lattice_angstrom": [[10.88, 0.0, 0.0], [0.0, 10.88, 0.0], [0.0, 0.0, 30.652]], "sites_fractional": [["Si", 0.0224, 0.0285, 0.4458], ["Si", 0.2223, 0.2397, 0.4446], ["Si", 0.9876, 0.4816, 0.4455], ["Si", 0.267, 0.7805, 0.4453], ["Si", 0.4805, 0.9799, 0.4492], ["Si", 0.7785, 0.2756, 0.4498], ["Si", 0.5122, 0.5185, 0.4465], ["Si", 0.7219, 0.7239, 0.4427], ["Si", 0.1231, 0.3781, 0.3979], ["Si", 0.3772, 0.1288, 0.4051], ["Si", 0.1296, 0.8888, 0.4004], ["Si", 0.3698, 0.6254, 0.4025], ["Si", 0.6326, 0.3793, 0.4037], ["Si", 0.8685, 0.1262, 0.4033], ["Si", 0.6222, 0.8778, 0.4018], ["Si", 0.873, 0.6228, 0.4022], ["Si", 0.9951, 0.2467, 0.356], ["Si", 0.2574, 0.0067, 0.3552], ["Si", 0.0026, 0.7533, 0.3584], ["Si", 0.2492, 0.5004, 0.3558], ["Si", 0.5025, 0.2537, 0.3579], ["Si", 0.7479, 0.9986, 0.356], ["Si", 0.4946, 0.7498, 0.3567], ["Si", 0.753, 0.4994, 0.356], ["Si", 0.125, 0.125, 0.3106], ["Si", 0.375, 0.375, 0.3106], ["Si", 0.125, 0.625, 0.3106], ["Si", 0.375, 0.875, 0.3106], ["Si", 0.625, 0.125, 0.3106], ["Si", 0.875, 0.375, 0.3106], ["Si", 0.625, 0.625, 0.3106], ["Si", 0.875, 0.875, 0.3106], ["Si", 0.0, 0.0, 0.2662], ["Si", 0.25, 0.25, 0.2662], ["Si", 0.0, 0.5, 0.2662], ["Si", 0.25, 0.75, 0.2662], ["Si", 0.5, 0.0, 0.2662], ["Si", 0.75, 0.25, 0.2662], ["Si", 0.5, 0.5, 0.2662], ["Si", 0.75, 0.75, 0.2662], ["Si", 0.125, 0.375, 0.2218], ["Si", 0.375, 0.125, 0.2218], ["Si", 0.125, 0.875, 0.2218], ["Si", 0.375, 0.625, 0.2218], ["Si", 0.625, 0.375, 0.2218], ["Si", 0.875, 0.125, 0.2218], ["Si", 0.625, 0.875, 0.2218], ["Si", 0.875, 0.625, 0.2218], ["Si", 0.0, 0.25, 0.1775], ["Si", 0.25, 0.0, 0.1775], ["Si", 0.0, 0.75, 0.1775], ["Si", 0.25, 0.5, 0.1775], ["Si", 0.5, 0.25, 0.1775], ["Si", 0.75, 0.0, 0.1775], ["Si", 0.5, 0.75, 0.1775], ["Si", 0.75, 0.5, 0.1775], ["Si", 0.125, 0.125, 0.1331], ["Si", 0.375, 0.375, 0.1331], ["Si", 0.125, 0.625, 0.1331], ["Si", 0.375, 0.875, 0.1331], ["Si", 0.625, 0.125, 0.1331], ["Si", 0.875, 0.375, 0.1331], ["Si", 0.625, 0.625, 0.1331], ["Si", 0.875, 0.875, 0.1331], ["Si", 1.0, 0.9951, 0.0888], ["Si", 0.2505, 0.2528, 0.0897], ["Si", 0.9958, 0.4985, 0.0872], ["Si", 0.2504, 0.7522, 0.086], ["Si", 0.5042, 0.9932, 0.0877], ["Si", 0.754, 0.2518, 0.0877], ["Si", 0.5008, 0.4989, 0.0875], ["Si", 0.7473, 0.7539, 0.0857], ["Si", 0.1256, 0.3753, 0.0443], ["Si", 0.3752, 0.1296, 0.0474], ["Si", 0.1248, 0.8758, 0.0404], ["Si", 0.3776, 0.6216, 0.0426], ["Si", 0.6249, 0.3767, 0.0414], ["Si", 0.8748, 0.1186, 0.0439], ["Si", 0.6239, 0.8722, 0.0376], ["Si", 0.8703, 0.6234, 0.04], ["Si", 0.0223, 0.2261, 0.003], ["Si", 0.2399, 0.0263, 0.0004], ["Si", 0.0195, 0.7277, 0.998], ["Si", 0.2315, 0.5157, 0.9984], ["Si", 0.5174, 0.2302, 0.0012], ["Si", 0.7286, 0.0274, 0.9954], ["Si", 0.5098, 0.7246, 0.9923], ["Si", 0.7235, 0.5207, 0.9933], ["Zr", 0.8599, 0.5458, 0.812], ["O", 0.0177, 0.7866, 0.5525], ["O", 0.9038, 0.3235, 0.5605], ["O", 0.929, 0.617, 0.7566], ["O", 0.2975, 0.5641, 0.8192], ["O", 0.5845, 0.6515, 0.7092], ["O", 0.2794, 0.0343, 0.5255], ["Zr", 0.0253, 0.7857, 0.8885], ["O", 0.1621, 0.4309, 0.5604], ["Zr", 0.7516, 0.8721, 0.7204], ["Zr", 0.1408, 0.6316, 0.5395], ["O", 0.4644, 0.2001, 0.676], ["O", 0.1099, 0.8355, 0.7923], ["O", 0.3358, 0.6132, 0.6533], ["O", 0.9246, 0.9229, 0.8611], ["O", 0.4992, 0.0649, 0.7968], ["O", 0.8132, 0.8401, 0.5967], ["Zr", 0.2722, 0.7479, 0.8095], ["Zr", 0.5155, 0.3005, 0.6232], ["O", 0.8347, 0.1277, 0.6182], ["Zr", 0.2708, 0.2074, 0.6813], ["O", 0.5154, 0.9037, 0.5844], ["Zr", 0.1336, 0.1235, 0.9034], ["Zr", 0.9447, 0.4401, 0.7145], ["Zr", 0.3494, 0.403, 0.5396], ["O", 0.6168, 0.6251, 0.4574], ["O", 0.7847, 0.5069, 0.6902], ["O", 0.1279, 0.2981, 0.6431], ["O", 0.7656, 0.0287, 0.5453], ["O", 0.1074, 0.6261, 0.6048], ["O", 0.1085, 0.1486, 0.4623], ["Zr", 0.9838, 0.002, 0.8044], ["O", 0.6112, 0.2813, 0.7502], ["O", 0.9705, 0.1666, 0.8783], ["O", 0.5961, 0.1353, 0.5981], ["Zr", 0.0375, 0.7543, 0.732], ["O", 0.469, 0.7237, 0.8448], ["Zr", 0.8571, 0.8769, 0.5322], ["O", 0.2233, 0.6515, 0.7458], ["O", 0.2114, 0.7374, 0.8773], ["O", 0.814, 0.3925, 0.7645], ["O", 0.1344, 0.0779, 0.6814], ["O", 0.0794, 0.1547, 0.5621], ["O", 0.9309, 0.6609, 0.8536], ["O", 0.1397, 0.9404, 0.9065], ["O", 0.9204, 0.4007, 0.8511], ["O", 0.5186, 0.036, 0.4964], ["Zr", 0.699, 0.5345, 0.6298], ["Zr", 0.7541, 0.2189, 0.5625], ["Zr", 0.3264, 0.1241, 0.8168], ["O", 0.6168, 0.1254, 0.9879], ["O", 0.9047, 0.3588, 0.4645], ["O", 0.2793, 0.4627, 0.9528], ["Zr", 0.6784, 0.9653, 0.6099], ["O", 0.9689, 0.2726, 0.9573], ["Zr", 0.4098, 0.6973, 0.7108], ["O", 0.8755, 0.767, 0.6862], ["O", 0.0504, 0.5173, 0.4928], ["O", 0.0629, 0.5483, 0.683], ["O", 0.1596, 0.3138, 0.8872], ["O", 0.1105, 0.8041, 0.6752], ["O", 0.4698, 0.4239, 0.871], ["O", 0.8599, 0.5996, 0.6114], ["O", 0.4457, 0.2533, 0.5542], ["Zr", 0.4379, 0.0622, 0.5549], ["O", 0.1966, 0.7492, 0.4913], ["O", 0.7884, 0.0007, 0.947], ["Zr", 0.4926, 0.5483, 0.8274], ["O", 0.6728, 0.552, 0.8047], ["O", 0.4328, 0.7707, 0.949], ["O", 0.8127, 0.0831, 0.8116], ["O", 0.3307, 0.1369, 0.743], ["Zr", 0.0132, 0.1507, 0.6325], ["O", 0.9139, 0.2566, 0.6993], ["Zr", 0.3219, 0.8671, 0.9071], ["O", 0.5763, 0.4215, 0.6705], ["Zr", 0.1331, 0.9643, 0.5495], ["O", 0.2691, 0.3918, 0.7026], ["O", 0.1293, 0.6238, 0.9883], ["O", 0.3153, 0.9894, 0.9568], ["O", 0.4576, 0.4666, 0.4915], ["O", 0.9939, 0.1804, 0.7784], ["O", 0.3258, 0.6113, 0.5566], ["Zr", 0.8126, 0.2036, 0.7556], ["O", 0.7084, 0.0679, 0.7292], ["O", 0.3826, 0.8687, 0.4581], ["O", 0.3822, 0.833, 0.6652], ["O", 0.6192, 0.625, 0.9779], ["O", 0.9249, 0.9146, 0.7489], ["O", 0.2533, 0.8518, 0.5877], ["Zr", 0.2269, 0.9334, 0.6479], ["O", 0.4044, 0.8057, 0.7655], ["Zr", 0.0716, 0.2922, 0.8258], ["Zr", 0.0531, 0.3111, 0.5278], ["O", 0.1453, 0.0937, 0.8306], ["O", 0.3452, 0.9259, 0.8413], ["O", 0.6707, 0.8308, 0.7754], ["O", 0.6467, 0.9138, 0.6693], ["O", 0.1352, 0.1307, 0.9797], ["O", 0.671, 0.3739, 0.5938], ["O", 0.0565, 0.9682, 0.6124], ["O", 0.4564, 0.5026, 0.7605], ["Zr", 0.5443, 0.8851, 0.8176], ["O", 0.9925, 0.9728, 0.4953], ["O", 0.7279, 0.2396, 0.4978], ["O", 0.2637, 0.3049, 0.8061], ["O", 0.5667, 0.6431, 0.6071], ["O", 0.7314, 0.2172, 0.8971], ["O", 0.3132, 0.0899, 0.6236], ["Zr", 0.4077, 0.7296, 0.6023], ["O", 0.6315, 0.9461, 0.8685], ["O", 0.3603, 0.3966, 0.611], ["O", 0.7825, 0.7749, 0.4878], ["O", 0.2441, 0.3094, 0.4929], ["O", 0.9748, 0.7677, 0.9493], ["O", 0.3267, 0.1587, 0.8819], ["Zr", 0.2547, 0.4605, 0.7636], ["Zr", 0.6347, 0.4749, 0.7323], ["Zr", 0.8591, 0.3316, 0.9098], ["O", 0.778, 0.4563, 0.9494], ["Zr", 0.1995, 0.4865, 0.6392], ["O", 0.0687, 0.4253, 0.775], ["Zr", 0.9654, 0.7407, 0.6263], ["Zr", 0.5263, 0.1311, 0.7335], ["O", 0.4473, 0.2748, 0.9578], ["Zr", 0.3463, 0.3424, 0.9091], ["Zr", 0.78, 0.0452, 0.8821]]}, "structure_after_r2scan": {"lattice_angstrom": [[10.88, 0.0, 0.0], [0.0, 10.88, 0.0], [0.0, 0.0, 30.652]], "sites_fractional": [["Si", 0.0225, 0.0275, 0.444], ["Si", 0.2253, 0.2392, 0.4432], ["Si", 0.9922, 0.4834, 0.444], ["Si", 0.2685, 0.7824, 0.4466], ["Si", 0.4832, 0.9816, 0.4471], ["Si", 0.7825, 0.2778, 0.4509], ["Si", 0.5152, 0.5189, 0.4463], ["Si", 0.7193, 0.7238, 0.4424], ["Si", 0.126, 0.3783, 0.3968], ["Si", 0.3763, 0.1268, 0.4038], ["Si", 0.1294, 0.8843, 0.4002], ["Si", 0.369, 0.626, 0.4035], ["Si", 0.6324, 0.3783, 0.4045], ["Si", 0.8689, 0.1263, 0.4034], ["Si", 0.6223, 0.8766, 0.4007], ["Si", 0.8731, 0.623, 0.4019], ["Si", 0.9968, 0.2478, 0.3555], ["Si", 0.2542, 0.0057, 0.355], ["Si", 0.0009, 0.7516, 0.3573], ["Si", 0.2529, 0.5037, 0.3549], ["Si", 0.5038, 0.2519, 0.3583], ["Si", 0.7493, 0.9998, 0.3563], ["Si", 0.4963, 0.7494, 0.3563], ["Si", 0.7509, 0.499, 0.3555], ["Si", 0.125, 0.125, 0.3106], ["Si", 0.375, 0.375, 0.3106], ["Si", 0.125, 0.625, 0.3106], ["Si", 0.375, 0.875, 0.3106], ["Si", 0.625, 0.125, 0.3106], ["Si", 0.875, 0.375, 0.3106], ["Si", 0.625, 0.625, 0.3106], ["Si", 0.875, 0.875, 0.3106], ["Si", 0.0, 0.0, 0.2662], ["Si", 0.25, 0.25, 0.2662], ["Si", 0.0, 0.5, 0.2662], ["Si", 0.25, 0.75, 0.2662], ["Si", 0.5, 0.0, 0.2662], ["Si", 0.75, 0.25, 0.2662], ["Si", 0.5, 0.5, 0.2662], ["Si", 0.75, 0.75, 0.2662], ["Si", 0.125, 0.375, 0.2218], ["Si", 0.375, 0.125, 0.2218], ["Si", 0.125, 0.875, 0.2218], ["Si", 0.375, 0.625, 0.2218], ["Si", 0.625, 0.375, 0.2218], ["Si", 0.875, 0.125, 0.2218], ["Si", 0.625, 0.875, 0.2218], ["Si", 0.875, 0.625, 0.2218], ["Si", 0.0, 0.25, 0.1775], ["Si", 0.25, 0.0, 0.1775], ["Si", 0.0, 0.75, 0.1775], ["Si", 0.25, 0.5, 0.1775], ["Si", 0.5, 0.25, 0.1775], ["Si", 0.75, 0.0, 0.1775], ["Si", 0.5, 0.75, 0.1775], ["Si", 0.75, 0.5, 0.1775], ["Si", 0.125, 0.125, 0.1331], ["Si", 0.375, 0.375, 0.1331], ["Si", 0.125, 0.625, 0.1331], ["Si", 0.375, 0.875, 0.1331], ["Si", 0.625, 0.125, 0.1331], ["Si", 0.875, 0.375, 0.1331], ["Si", 0.625, 0.625, 0.1331], ["Si", 0.875, 0.875, 0.1331], ["Si", 0.0004, 0.9963, 0.0881], ["Si", 0.2502, 0.2523, 0.0896], ["Si", 0.9962, 0.4986, 0.0873], ["Si", 0.2531, 0.7497, 0.0872], ["Si", 0.5047, 0.9924, 0.0873], ["Si", 0.7522, 0.2512, 0.0869], ["Si", 0.4999, 0.4984, 0.0876], ["Si", 0.7481, 0.7522, 0.0854], ["Si", 0.1258, 0.3738, 0.0434], ["Si", 0.3784, 0.1264, 0.0482], ["Si", 0.1257, 0.8737, 0.0421], ["Si", 0.3772, 0.6225, 0.0416], ["Si", 0.6241, 0.3757, 0.0415], ["Si", 0.8748, 0.1176, 0.0425], ["Si", 0.6227, 0.8707, 0.0355], ["Si", 0.8697, 0.6214, 0.0409], ["Si", 0.0278, 0.2195, 0.0023], ["Si", 0.2449, 0.0199, 0.0031], ["Si", 0.0205, 0.724, 0.9994], ["Si", 0.2298, 0.5175, 0.999], ["Si", 0.5154, 0.2259, 0.0009], ["Si", 0.7307, 0.0242, 0.9932], ["Si", 0.5109, 0.7208, 0.9906], ["Si", 0.7247, 0.5176, 0.9943], ["Zr", 0.8444, 0.5535, 0.8151], ["O", 0.0161, 0.7728, 0.5507], ["O", 0.9231, 0.2954, 0.5677], ["O", 0.9231, 0.6257, 0.7608], ["O", 0.2855, 0.5659, 0.82], ["O", 0.5445, 0.6382, 0.7142], ["O", 0.2922, 0.0256, 0.522], ["Zr", 0.0182, 0.7913, 0.8907], ["O", 0.1622, 0.4252, 0.5574], ["Zr", 0.7535, 0.8815, 0.7218], ["Zr", 0.1441, 0.6308, 0.5396], ["O", 0.4562, 0.1967, 0.6764], ["O", 0.1002, 0.8372, 0.7939], ["O", 0.3282, 0.6125, 0.6522], ["O", 0.9163, 0.9269, 0.8623], ["O", 0.4889, 0.0643, 0.7964], ["O", 0.8177, 0.8318, 0.5955], ["Zr", 0.2625, 0.7517, 0.8105], ["Zr", 0.5094, 0.2919, 0.6231], ["O", 0.8386, 0.1123, 0.6179], ["Zr", 0.2603, 0.202, 0.6801], ["O", 0.5175, 0.896, 0.5817], ["Zr", 0.1142, 0.1321, 0.9068], ["Zr", 0.9309, 0.4522, 0.7186], ["Zr", 0.3517, 0.4015, 0.5396], ["O", 0.6169, 0.6245, 0.4592], ["O", 0.7691, 0.5223, 0.6944], ["O", 0.1252, 0.2973, 0.6389], ["O", 0.7614, 0.0209, 0.5448], ["O", 0.1077, 0.6185, 0.6042], ["O", 0.1064, 0.15, 0.4596], ["Zr", 0.9737, 0.0075, 0.8054], ["O", 0.6059, 0.2803, 0.7513], ["O", 0.956, 0.172, 0.8747], ["O", 0.5981, 0.1278, 0.5985], ["Zr", 0.0331, 0.7586, 0.7329], ["O", 0.4542, 0.7257, 0.8436], ["Zr", 0.8592, 0.8726, 0.5315], ["O", 0.2182, 0.6549, 0.7458], ["O", 0.1999, 0.7418, 0.8785], ["O", 0.7994, 0.4026, 0.7689], ["O", 0.1215, 0.0769, 0.6737], ["O", 0.0946, 0.145, 0.5533], ["O", 0.9198, 0.6672, 0.8571], ["O", 0.1369, 0.9481, 0.9088], ["O", 0.9108, 0.4065, 0.8519], ["O", 0.529, 0.0353, 0.4938], ["Zr", 0.6926, 0.5244, 0.6316], ["Zr", 0.7558, 0.2106, 0.5645], ["Zr", 0.3153, 0.1193, 0.8191], ["O", 0.6228, 0.1284, 0.987], ["O", 0.9115, 0.3618, 0.4647], ["O", 0.2761, 0.462, 0.9531], ["Zr", 0.6798, 0.9549, 0.6098], ["O", 0.9794, 0.2508, 0.9529], ["Zr", 0.3825, 0.7115, 0.7095], ["O", 0.881, 0.7684, 0.6868], ["O", 0.0571, 0.5257, 0.4901], ["O", 0.053, 0.5445, 0.6822], ["O", 0.1506, 0.3137, 0.8876], ["O", 0.115, 0.8036, 0.6757], ["O", 0.4608, 0.4208, 0.8737], ["O", 0.8557, 0.5864, 0.6129], ["O", 0.4479, 0.2487, 0.5538], ["Zr", 0.4468, 0.0574, 0.5521], ["O", 0.2005, 0.7672, 0.4945], ["O", 0.7863, 0.9982, 0.945], ["Zr", 0.4778, 0.5458, 0.829], ["O", 0.6573, 0.5599, 0.8068], ["O", 0.4376, 0.7615, 0.9463], ["O", 0.7954, 0.0784, 0.8106], ["O", 0.3196, 0.1356, 0.7413], ["Zr", 0.0188, 0.149, 0.6179], ["O", 0.8917, 0.2767, 0.7041], ["Zr", 0.3186, 0.865, 0.9083], ["O", 0.5733, 0.4128, 0.6707], ["Zr", 0.1455, 0.9443, 0.5411], ["O", 0.2566, 0.388, 0.7021], ["O", 0.1278, 0.6236, 0.987], ["O", 0.3216, 0.9754, 0.961], ["O", 0.458, 0.462, 0.4907], ["O", 0.9777, 0.1872, 0.7804], ["O", 0.3286, 0.6016, 0.5556], ["Zr", 0.7991, 0.2113, 0.7562], ["O", 0.6979, 0.0692, 0.7266], ["O", 0.3881, 0.8678, 0.4566], ["O", 0.3802, 0.8392, 0.6613], ["O", 0.6204, 0.6192, 0.9785], ["O", 0.926, 0.9218, 0.748], ["O", 0.2564, 0.8377, 0.5832], ["Zr", 0.2189, 0.9316, 0.6421], ["O", 0.3888, 0.8191, 0.7655], ["Zr", 0.0621, 0.2963, 0.8258], ["Zr", 0.0583, 0.3049, 0.5242], ["O", 0.1342, 0.0933, 0.8314], ["O", 0.3383, 0.9283, 0.8438], ["O", 0.6591, 0.8333, 0.7728], ["O", 0.6513, 0.8986, 0.6685], ["O", 0.1421, 0.1248, 0.9819], ["O", 0.6698, 0.3656, 0.594], ["O", 0.0608, 0.9635, 0.6019], ["O", 0.4439, 0.4719, 0.7677], ["Zr", 0.5306, 0.8832, 0.8158], ["O", 0.9955, 0.9643, 0.493], ["O", 0.7376, 0.2418, 0.4994], ["O", 0.2504, 0.3012, 0.8055], ["O", 0.5721, 0.6426, 0.6084], ["O", 0.7209, 0.2198, 0.8946], ["O", 0.3114, 0.0878, 0.6226], ["Zr", 0.4091, 0.7214, 0.6028], ["O", 0.6172, 0.9438, 0.8679], ["O", 0.3583, 0.3919, 0.6106], ["O", 0.7769, 0.7781, 0.4874], ["O", 0.2456, 0.3062, 0.4913], ["O", 0.9704, 0.7692, 0.9519], ["O", 0.3166, 0.1566, 0.8841], ["Zr", 0.2486, 0.4559, 0.7648], ["Zr", 0.6183, 0.4732, 0.7345], ["Zr", 0.8549, 0.3254, 0.9092], ["O", 0.7854, 0.4505, 0.9516], ["Zr", 0.1923, 0.4799, 0.6405], ["O", 0.0612, 0.4276, 0.7751], ["Zr", 0.9589, 0.7259, 0.6265], ["Zr", 0.5176, 0.1325, 0.7344], ["O", 0.444, 0.2696, 0.9576], ["Zr", 0.3403, 0.3385, 0.9107], ["Zr", 0.7634, 0.0443, 0.8796]]}, "definitions": "The barrier for holes is the channel's valence edge less the insulator's, and that for electrons is the insulator's conduction edge less the channel's. By our own rule, the glass's valence edge passes over one filled level for every 20 anions, which in oxides usually puts it 0.2 to 0.7 eV under the highest, and with nitrogen can put it further. Its conduction edge passes over up to as many empty levels that are spread over fewer than ten atoms.", "run_times": ["r²SCAN and HSE06 on the channel's crystal in our DFT code (8 atoms): 26 s on 16 vCPUs (Intel Xeon).", "melt, quench and vibrations of the glass with PET-MAD, 6 runs (99 atoms): 888 to 1,535 s each on 4 vCPUs (AMD EPYC, Intel Xeon).", "r²SCAN relaxation of the glass in our DFT code, 6 runs (99 atoms): 70 to 394 s each on 16 vCPUs (AMD EPYC, Intel Xeon).", "levels of the glass in our DFT code, once with HSE06 and twice with dielectric-dependent PBE0, 6 runs (99 atoms): 195 to 486 s each on 16 vCPUs (AMD EPYC, Intel Xeon).", "melt and quench of the insulator on the channel with PET-MAD, 10 runs (215 atoms): 505 to 852 s each on 16 vCPUs (AMD EPYC, Intel Xeon).", "r²SCAN dynamics of the stack in our DFT code, 390 runs (215 atoms): 417 to 3,353 s each on 16 vCPUs (AMD EPYC, Intel Xeon).", "r²SCAN relaxation of the stack in our DFT code, 20 runs (215 atoms): 92 to 447 s each on 16 vCPUs (AMD EPYC, Intel Xeon)."]}